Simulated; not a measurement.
{"formula": "ThSi2", "space_group": "P6/mmm", "property": "relaxed structure and ground state", "method": {"name": "vdW-DF2", "program": "VASP 6.6.1", "in_general": "The crystal is relaxed with density functional theory in VASP, a plane-wave PAW code, using vdW-DF2, a nonlocal van der Waals functional, with spin. DFT starts from a learned potential's guess (PET-MAD or PET-OMat) where that lies near the starting structure, and from the starting structure too where the guess goes far. A few collinear magnetic orders are tried wherever a moment survives, and the relaxation keeps the starting symmetry unless such an order lowers it. All this is at 0 K, for perfectly ordered crystals, without zero-point energy, spin–orbit coupling or a Hubbard U. VASP gives the energies, forces and stresses, and our own optimiser moves the atoms and the cell, with the stress corrected for the finite cutoff.", "caveats": ["Real samples usually lack some of their Si. This is the ideal structure, with none missing."]}, "notes": ["Thorium has no stable isotope, so this crystal is radioactive."], "structure": {"cell": {"a": 4.246, "c": 4.247}, "sites": [["Th", "1a", 0, 0, 0], ["Si", "2d", "1/3", "2/3", 0.5]], "relaxed_in": "vdW-DF2", "starting_structure": "a measured one from the Crystallography Open Database", "before_relaxation": {"space_group": "P6/mmm", "cell": {"a": 4.136, "c": 4.126}, "sites": [["Th", "1a", 0, 0, 0], ["Si", "2d", "1/3", "2/3", 0.5]]}}, "values": {"volume_Å3_per_atom": 22.11, "density_g_per_cm3": 7.22, "formation_energy_eV_per_atom": -0.312, "band_gap_eV": 0.0, "magnetic_order": "none"}, "measured": ["Measured at an unlisted temperature: a = 4.136 Å and c = 4.126 Å (Brown, Acta Crystallographica 14, 860, 1961; COD 2310354). The relaxed volume is 8.5% larger."], "notes_on_the_results": {"notes": ["Relaxed ThSi₂: space group P6/mmm, 3 atoms in the primitive cell, 22.11 Å³ per atom, 7.22 g/cm³", "Neighbours: Th has 12 Si at 3.24 Å. Si has 3 Si at 2.45 Å and 6 Th at 3.24 Å.", "Formation energy: −0.312 eV per atom, from fcc Th (space group Fm-3m) and Si (space group Fd-3m).", "Magnetism: no moments. No lower state came from starting with parallel spins.", "Band gap (vdW-DF2): none, so it is a metal. The density of states at the Fermi level, averaged over about 0.1 eV, is 0.49 per eV per atom."]}, "run_times": {"this_calculation": ["VASP, vdW-DF2 single point, 3 runs (3 atoms, light settings): from 17 s (5×5×5 k-mesh, spin-polarised) to 37 s (8×8×8 k-mesh, spin-polarised) on 16 vCPUs, summing to 74 s.", "The learned potential PET-OMat, finite-difference Hessian to precondition DFT's relaxation, 2 runs (3 atoms): 7 s each on 4 vCPUs (Intel Xeon).", "VASP, vdW-DF2 relaxation, 2 runs (3 atoms): 60 s (7×7×7 k-mesh, 5 steps) and 70 s (13×13×13 k-mesh, 3 steps) on 16 vCPUs (AMD EPYC).", "VASP, vdW-DF2 single point with band energies (3 atoms, 9×9×9 k-mesh, bands at 162 k-points): 32 s on 16 vCPUs (AMD EPYC).", "Together these used 64 vCPU-minutes."]}}